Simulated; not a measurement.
{"formula": "Ag2Nb(S2)(P2S6)", "space_group": "Pnma", "property": "relaxed structure and ground state", "method": {"name": "RPBE", "program": "dft", "in_general": "The crystal is relaxed with density functional theory in a plane-wave PAW code, using RPBE, a GGA functional, with spin. DFT starts from a learned potential's guess (PET-MAD or PET-OMat) where that lies near the starting structure, and from the starting structure too where the guess goes far. A few collinear magnetic orders are tried wherever a moment survives, and the relaxation keeps the starting symmetry unless such an order lowers it. All this is at 0 K, for perfectly ordered crystals, without zero-point energy, spin–orbit coupling, a Hubbard U or long-range dispersion forces."}, "structure": {"cell": {"a": 14.37, "b": 27.168, "c": 7.23}, "sites": [["Ag", "8d", 0.081, 0.0627, -0.086], ["Ag", "8d", 0.2253, 0.0371, 0.4088], ["Nb", "8d", 0.1667, 0.6962, 0.8801], ["P", "8d", 0.1381, 0.6105, 0.2287], ["P", "8d", 0.188, 0.6137, 0.5348], ["S", "4c", -0.0237, 0.25, 0.1437], ["S", "4c", 0.1902, 0.25, 0.4123], ["S", "4c", 0.274, 0.25, 0.6382], ["S", "4c", 0.3949, 0.25, 0.1268], ["S", "8d", 0.054, 0.667, 0.1479], ["S", "8d", 0.0765, 0.6211, 0.7031], ["S", "8d", 0.0692, 0.5446, 0.2305], ["S", "8d", 0.2662, 0.5463, 0.5547], ["S", "8d", 0.2219, 0.1681, 0.11], ["S", "8d", 0.2574, 0.6201, 0.0697]], "relaxed_in": "RPBE", "starting_structure": "a measured one from the Crystallography Open Database", "before_relaxation": {"space_group": "Pnma", "cell": {"a": 12.219, "b": 26.372, "c": 6.752}, "sites": [["Ag", "8d", 0.0848, 0.0546, 0.0133], ["Ag", "8d", 0.1493, 0.0437, 0.5078], ["Nb", "8d", 0.1325, 0.6956, 0.9667], ["P", "8d", 0.1068, 0.6064, 0.3074], ["P", "8d", 0.1576, 0.6071, 0.6257], ["S", "4c", 0.0351, 0.25, 0.0604], ["S", "4c", 0.2002, 0.25, 0.4996], ["S", "4c", 0.2977, 0.25, 0.7404], ["S", "4c", 0.4388, 0.25, 0.1957], ["S", "8d", 0.005, 0.6645, 0.251], ["S", "8d", 0.0188, 0.6228, 0.7765], ["S", "8d", 0.0309, 0.5375, 0.2804], ["S", "8d", 0.2346, 0.5393, 0.6737], ["S", "8d", 0.2417, 0.1659, 0.1764], ["S", "8d", 0.2434, 0.6213, 0.1479]]}}, "values": {"volume_Å3_per_atom": 27.14, "density_g_per_cm3": 2.95, "formation_energy_eV_per_atom": -0.352, "band_gap_eV": 1.72, "least_direct_gap_eV": 1.77, "magnetic_order": "none"}, "measured": ["The calculation began from the structure of COD 1509676 (Wu and Bensch, Journal of Solid State Chemistry, 2008, doi:10.1016/j.jssc.2008.11.017)."], "notes_on_the_results": {"notes": ["Relaxed Ag₂Nb(S₂)(P₂S₆): space group Pnma, 104 atoms in the primitive cell, 27.14 Å³ per atom, 2.95 g/cm³", "Neighbours: Ag1 has 2 S at 2.45 and 2.46 Å (158° apart) [1 more S at 3.46 Å]. Ag2 has 3 S (1 at 2.55 and 2 at 2.57 Å) [AgS₃, with angles of 111, 119 and 125°]. Nb has 8 S at 2.50 to 2.80 Å and 1 Nb at 2.92 Å. P1 and P2 have 3 S at 2.02 to 2.15 Å and 1 P at 2.33 Å. S1, S2, S3 and S4 have 1 S at 2.03 Å and 2 Nb at 2.50 to 2.53 Å. S5, S6 and S9 have 1 P at 2.02 to 2.04 Å and 1 Nb at 2.64 to 2.74 Å (P–S–Nb 89 to 94°). S7 has 1 P at 2.05 Å and 1 Ag at 2.45 Å (P–S–Ag 104°). S8 has 1 P at 2.15 Å and 3 Ag (1 at 2.46 and 2 at 2.57 Å). S10 has 1 P at 2.08 Å, 1 Ag at 2.55 Å and 1 Nb at 2.80 Å. The shortest Ag–Ag distance is 3.89 Å.", "DFT ends in this structure both from the starting structure and from a learned potential's guess.", "Formation energy: −0.352 eV per atom, from fcc Ag (space group Fm-3m), bcc Nb (space group Im-3m), black P (space group Cmce; measured enthalpies usually start from red P or else from white P, which lies higher) and orthorhombic S₈ (space group Fddd).", "Magnetism: no moments survive from a start with parallel spins.", "Band gap (RPBE): 1.72 eV, indirect, from Γ to the zone-boundary point k = (0, 0.5, 0.5). The least direct gap is 1.77 eV, at the zone-boundary point k = (0, 0.5, 0.5). Here k is in the reciprocal axes of the conventional cell."]}, "run_times": {"this_calculation": ["The learned potential PET-MAD, first guess at the structure, which DFT may not use (104 atoms): 31 s on 4 vCPUs (AMD EPYC).", "RPBE single point, 3 runs (104 atoms): from 63 s to 85 s (both of those: 6 k-points, spin-polarised) on 16 vCPUs, summing to 3.6 min.", "RPBE relaxation, 4 runs (104 atoms): from 19 s (4 k-points, 2 steps) to 2.8 min (6 k-points, 14 steps) on 16 vCPUs, summing to 5.5 min.", "RPBE single point with band energies, 5 runs (104 atoms, 6 k-points): from 70 s (bands at 16 k-points) to 2.6 min (bands at 21 k-points) on 16 vCPUs, summing to 9.1 min.", "Together these used 4.9 vCPU-hours."]}}